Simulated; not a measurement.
{"formula": "NbFeCoZn", "space_group": "F-43m", "property": "Bader charges", "method": {"name": "r²SCAN, with Bader's analysis of the density", "program": "our DFT code", "known_error": "In our tests on over 100 crystals, our DFT code's and VASP's mean charges of an element differed by 0.01 e in the median, and by about 0.3 e at most, in perchlorates, where our DFT code's match a calculation with all the electrons."}, "notes": ["A Bader charge is not an oxidation state: in a salt it's usually smaller, and in an alloy it also counts how the atoms share the space.", "Our own script averages the atoms' charges, and gives any maximum of the density on a bond between two like atoms of a non-metal or metalloid to those atoms.", "Electrons between the atoms, as in an electride, count as an atom's unless the density has a maximum there.", "The remaining notes are on the crystal's structure and ground state.", "r²SCAN puts the magnetic metals Cr, Fe and Co too low in energy beside many of their compounds, so one that has been made can seem unstable, most of all where that element is among its competing phases.", "r²SCAN can give a metal moments that are too large, or that the real one lacks, and can choose the wrong order."], "caution": "The crystal's structure or ground state is in some doubt; see the notes after the results.", "structure": {"cell": {"a": 5.96}, "sites": [["Nb", "4a", 0, 0, 0], ["Fe", "4c", 0.25, 0.25, 0.25], ["Co", "4d", 0.75, 0.75, 0.75], ["Zn", "4b", 0.5, 0.5, 0.5]], "relaxed_in": "r²SCAN", "starting_structure": "a calculated one from the Open Quantum Materials Database"}, "values": {"mean_charges_e": {"Nb": 0.91, "Fe": -0.31, "Co": -0.51, "Zn": -0.09}, "mean_basin_volumes_Å3": {"Nb": 13.9, "Fe": 13.1, "Co": 13.4, "Zn": 12.5}}, "ground_state": {"method": "r²SCAN", "program": "our DFT code", "energy_above_hull_meV_per_atom": 144, "magnetic_order": "antiferromagnetic"}, "notes_on_the_results": {"notes": ["The remaining notes are on the crystal's structure and ground state.", "In its magnetic order, a distortion strains the crystal by up to 2.0%, which is averaged out in the structure that is given."]}, "run_times": {"this_property": ["Our DFT code, r²SCAN single point with Bader charges (16 atoms, 432 k-points, spin-polarised): 75 s on 16 vCPUs (AMD EPYC)."]}}